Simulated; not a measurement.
{"material": "amorphous SiO₂/largely crystalline HfO₂ with an oxide layer of 75% Ce and 25% Nb", "family": "dipole layers between amorphous silica and largely crystalline hafnia", "design": {"dopant": "Nb", "codopant": "Ce", "share": 75}, "added_cations_1e14_per_cm2": {"Ce": 5.44, "Nb": 1.81}, "method": "Learned potentials made this structure. NEP89 quenched the two films, and PET-MAD relaxed them, and then, with every mass set to 25 u, melted the middle of the stack at 5000 K, held it at 3200 K for 4.5 ps, cooled it to 1400 K in 9 ps and then to 100 K, and relaxed it. r²SCAN at 500 eV (PAW, Γ point, dipole correction) then relaxed it for up to 12 steps, towards 0.12 eV/Å. Atoms tagged 0 stayed where the potentials put them, and those tagged 2 moved as one body. The undoped stacks' and crystalline oxides' values were calculated beforehand in the DFT code, with the same PAW files. A threshold shift is the vacuum step of a blank, which is the same stack with a layer of HfO₂, less this stack's.", "check_against_measurements": "This method missed its check: for six elements, differences between mean shifts were 0.32 V off, where 0.25 was allowed and predicting no change gives 0.44. That supports a large change's direction, and not its size. The other quantities are unchecked. No measured shift was compared for Ce. No measured shift was compared for Nb.", "limits": "There is no silicon channel, gate metal or fixed charge, and the layer was put at the interface by hand. The potentials have no explicit long-range electrostatics. PET-MAD's energies favour large dipoles more than r²SCAN's do, so it probably exaggerates differences between layers. The slab's free faces can set its gap. The melt's height is fixed by an assumed volume for each oxide, which the added thickness mostly repeats.", "note": "This is one small glass. Its step scatters from glass to glass by 0.6 to 1.2 V, depending on the layer, so only the mean of many is a prediction. A state's shares are as the DFT code divides it among the atoms, and another division would give other shares.", "zero_of_the_shifts": "The blank only adds HfO₂ to HfO₂, which should shift nothing, yet its vacuum step lies 0.26 ± 0.05 V from that of the stack with no layer, for an unknown cause. So the zero of these shifts is unsure by about that much, and those from the blank were mostly more negative than the measured ones.", "threshold_shift_of_all_cells_V": {"mean": -0.548, "standard_error": 0.058, "cells": 121, "mean_from_the_stack_with_no_layer": -0.285}, "r2SCAN": {"vacuum_step_hafnia_less_silica_eV": -1.662, "slab_gap_eV": 1.441, "highest_filled_state_shares": {"O": 0.9, "Si": 0.02, "Hf": 0.0, "Ce": 0.07, "Nb": 0.0}, "lowest_empty_state_shares": {"O": 0.04, "Si": 0.0, "Hf": 0.0, "Ce": 0.96, "Nb": 0.0}, "threshold_shift_V": 0.24, "largest_force_left_eV_per_angstrom": 0.227, "dopants": {"Ce": {"effective_coordination_number": 5.27, "oxygen_bond_angstrom": 2.255, "share_of_its_oxygens_on_Si": 0.29, "share_of_its_oxygens_on_Hf": 0.57}, "Nb": {"effective_coordination_number": 5.32, "oxygen_bond_angstrom": 1.961, "share_of_its_oxygens_on_Si": 0.36, "share_of_its_oxygens_on_Hf": 0.36}}, "Si_O_Si_bridges": 42, "oxygens_on_one_Si": 12, "O_O_bonds": 0}, "structure_from_the_learned_potentials": {"cell_angstrom": [10.5, 10.5, 30.0], "elements": "O O Si O O O O O O Si Si O Si Si Si O O O Si O O O Si O O O Si Si O O Si O O O Si O Si O O Si O O O O O Si O Si O Si Si O O Si Si Si O O O O O Si O O O O Si Si O O O O Hf Hf O Hf O O Hf O Hf O O Hf Hf O Hf O Hf O O O O O O Hf O O O O O Hf O Hf O O Hf Hf O O Hf O O O O O O O O O Hf O O O O Hf O O Hf Hf Hf O O Hf O Hf Hf O O O O O Hf O O O O O Ce O O O Nb Ce Ce O O O O O O O Ce Nb O Ce Ce O O", "tags": "1000010001111101010001000001111010010001110111011001110010010001001010101112121211112221212222111111221111212121222121221211221211112222222211221111111111111111111111111", "positions_angstrom": [[5.418, 4.397, 10.376], [2.27, 1.735, 8.586], [4.449, 5.534, 6.388], [8.019, 7.15, 5.396], [8.524, 3.012, 6.62], [0.633, 4.609, 10.634], [5.318, 6.712, 5.648], [0.569, 9.319, 8.836], [6.514, 10.289, 7.886], [2.749, 0.707, 9.805], [10.095, 8.046, 12.078], [5.77, 8.723, 9.921], [9.708, 4.694, 15.196], [0.835, 1.428, 11.855], [6.81, 8.898, 8.704], [3.409, 5.371, 15.806], [5.598, 1.404, 6.023], [8.318, 9.04, 9.294], [6.651, 0.181, 6.288], [6.735, 7.722, 7.594], [9.37, 0.597, 8.039], [1.539, 0.465, 18.745], [8.494, 4.187, 7.733], [1.124, 5.967, 8.511], [9.398, 8.479, 7.087], [2.342, 7.92, 7.365], [1.857, 1.486, 6.998], [9.881, 3.646, 10.349], [3.901, 1.187, 10.853], [2.149, 6.365, 13.409], [8.136, 3.855, 12.702], [7.057, 4.287, 8.433], [4.15, 7.955, 12.124], [2.818, 5.676, 6.294], [5.484, 4.293, 8.778], [4.261, 5.397, 12.424], [4.62, 2.615, 6.521], [8.17, 0.663, 5.851], [8.886, 5.684, 7.317], [5.659, 8.207, 11.455], [9.16, 9.32, 11.663], [6.323, 6.717, 11.416], [1.88, 10.378, 6.766], [4.023, 2.15, 16.613], [10.223, 2.215, 10.983], [1.036, 6.094, 10.146], [4.791, 5.529, 7.984], [3.182, 6.586, 12.211], [3.442, 0.124, 13.414], [1.972, 9.331, 8.0], [1.638, 6.504, 7.045], [8.548, 4.103, 11.153], [9.118, 9.764, 14.798], [5.699, 5.246, 11.738], [9.27, 1.555, 6.716], [6.573, 7.714, 5.974], [10.41, 7.098, 10.776], [0.367, 1.914, 6.439], [4.869, 4.063, 5.789], [2.119, 2.242, 12.451], [4.868, 2.918, 8.122], [9.285, 6.987, 6.434], [3.149, 9.836, 8.992], [6.683, 4.571, 12.835], [9.59, 3.572, 8.761], [6.321, 9.27, 5.501], [3.574, 1.46, 12.473], [9.541, 9.507, 8.343], [1.484, 0.398, 10.781], [3.066, 2.214, 6.201], [2.479, 6.495, 10.744], [0.346, 6.641, 6.043], [5.026, 4.628, 20.407], [8.285, 4.554, 20.461], [8.521, 2.89, 19.063], [3.162, 0.706, 23.067], [3.384, 3.561, 19.752], [8.412, 9.798, 22.588], [4.921, 9.911, 20.452], [6.661, 7.393, 24.601], [10.122, 1.363, 18.948], [1.16, 7.977, 19.807], [8.147, 0.215, 18.86], [6.679, 1.858, 19.289], [10.162, 5.954, 23.078], [3.158, 4.579, 24.552], [8.415, 3.289, 24.175], [9.065, 7.905, 19.793], [4.913, 8.54, 24.172], [4.98, 0.773, 18.945], [1.413, 7.07, 22.786], [4.91, 1.824, 22.781], [4.912, 7.072, 22.784], [3.16, 9.83, 24.535], [6.67, 0.562, 20.966], [8.102, 9.444, 20.485], [4.537, 5.89, 18.753], [8.769, 5.909, 15.863], [6.606, 3.209, 20.826], [10.127, 5.401, 20.9], [10.16, 7.392, 24.601], [3.162, 5.953, 23.078], [9.862, 0.944, 17.012], [1.554, 4.356, 20.432], [4.727, 2.357, 13.15], [0.503, 2.829, 19.901], [6.661, 5.956, 23.075], [7.69, 3.975, 17.273], [10.166, 2.139, 24.595], [8.66, 8.547, 16.989], [8.412, 8.543, 24.173], [0.027, 0.804, 13.094], [8.417, 4.548, 22.595], [1.416, 1.823, 22.776], [1.407, 9.795, 22.588], [4.708, 9.826, 16.49], [6.664, 9.835, 24.544], [3.167, 0.39, 21.061], [4.917, 9.796, 22.589], [10.167, 4.582, 24.552], [1.589, 9.828, 20.385], [3.162, 2.136, 24.601], [6.725, 5.759, 20.937], [1.469, 5.468, 18.801], [4.908, 4.546, 22.596], [4.911, 3.289, 24.176], [3.477, 8.996, 19.345], [6.662, 4.582, 24.546], [8.22, 0.065, 16.618], [3.413, 0.434, 17.475], [2.887, 7.045, 19.069], [6.366, 8.577, 20.306], [8.41, 7.072, 22.784], [10.164, 0.704, 23.068], [6.662, 2.142, 24.598], [1.412, 8.539, 24.173], [6.662, 0.707, 23.07], [3.164, 7.39, 24.604], [10.161, 9.833, 24.543], [8.413, 1.823, 22.782], [8.431, 5.404, 18.569], [7.102, 1.873, 17.073], [1.415, 3.288, 24.174], [1.412, 4.544, 22.593], [6.875, 7.934, 14.914], [6.795, 0.366, 14.86], [10.156, 0.159, 20.7], [0.369, 7.764, 15.438], [8.227, 0.137, 12.941], [3.183, 5.878, 20.964], [6.135, 4.19, 15.987], [3.033, 8.259, 14.841], [8.683, 7.753, 15.138], [1.247, 9.799, 14.469], [4.951, 9.171, 14.528], [9.202, 7.36, 13.289], [7.803, 2.332, 13.172], [9.174, 3.45, 16.068], [5.914, 3.719, 18.577], [0.958, 8.648, 12.7], [2.005, 0.199, 16.087], [6.28, 9.321, 12.459], [5.888, 2.378, 14.92], [1.994, 6.634, 15.363], [2.21, 7.294, 17.232], [3.979, 4.206, 17.378], [10.092, 6.959, 18.376], [9.299, 4.469, 13.641], [0.734, 5.092, 15.443]]}, "structure_after_r2SCAN": {"cell_angstrom": [10.5, 10.5, 30.0], "elements": "O O Si O O O O O O Si Si O Si Si Si O O O Si O O O Si O O O Si Si O O Si O O O Si O Si O O Si O O O O O Si O Si O Si Si O O Si Si Si O O O O O Si O O O O Si Si O O O O Hf Hf O Hf O O Hf O Hf O O Hf Hf O Hf O Hf O O O O O O Hf O O O O O Hf O Hf O O Hf Hf O O Hf O O O O O O O O O Hf O O O O Hf O O Hf Hf Hf O O Hf O Hf Hf O O O O O Hf O O O O O Ce O O O Nb Ce Ce O O O O O O O Ce Nb O Ce Ce O O", "tags": "1000010001111101010001000001111010010001110111011001110010010001001010101112121211112221212222111111221111212121222121221211221211112222222211221111111111111111111111111", "positions_angstrom": [[5.408, 4.37, 10.381], [2.27, 1.735, 8.586], [4.449, 5.534, 6.388], [8.019, 7.15, 5.396], [8.524, 3.012, 6.62], [0.659, 4.601, 10.639], [5.318, 6.712, 5.648], [0.569, 9.319, 8.836], [6.514, 10.289, 7.886], [2.772, 0.714, 9.786], [10.203, 8.038, 12.11], [5.708, 8.729, 9.853], [9.833, 4.572, 15.009], [0.9, 1.39, 11.881], [6.81, 8.898, 8.704], [3.458, 5.664, 15.738], [5.598, 1.404, 6.023], [8.312, 9.042, 9.299], [6.651, 0.181, 6.288], [6.735, 7.722, 7.594], [9.37, 0.597, 8.039], [1.712, 0.324, 18.39], [8.494, 4.187, 7.733], [1.124, 5.967, 8.511], [9.398, 8.479, 7.087], [2.342, 7.92, 7.365], [1.857, 1.486, 6.998], [9.939, 3.609, 10.326], [3.952, 1.292, 10.746], [2.145, 6.392, 13.273], [8.176, 3.803, 12.617], [7.057, 4.287, 8.433], [4.168, 7.97, 12.059], [2.818, 5.676, 6.294], [5.484, 4.293, 8.778], [4.354, 5.446, 12.468], [4.62, 2.615, 6.521], [8.17, 0.663, 5.851], [8.886, 5.684, 7.317], [5.675, 8.177, 11.365], [9.273, 9.286, 11.599], [6.335, 6.7, 11.291], [1.88, 10.378, 6.766], [4.233, 2.161, 16.422], [10.342, 2.187, 10.948], [1.114, 6.065, 10.136], [4.791, 5.529, 7.984], [3.247, 6.568, 12.132], [4.01, 0.362, 13.343], [1.972, 9.331, 8.0], [1.638, 6.504, 7.045], [8.552, 3.993, 11.064], [9.046, 9.603, 14.566], [5.754, 5.234, 11.714], [9.27, 1.555, 6.716], [6.573, 7.714, 5.974], [10.59, 7.13, 10.809], [0.367, 1.914, 6.439], [4.869, 4.063, 5.789], [2.188, 2.184, 12.498], [4.868, 2.918, 8.122], [9.285, 6.987, 6.434], [3.149, 9.836, 8.992], [6.808, 4.645, 12.79], [9.59, 3.572, 8.761], [6.321, 9.27, 5.501], [3.734, 1.634, 12.351], [9.541, 9.507, 8.343], [1.574, 0.351, 10.831], [3.066, 2.214, 6.201], [2.612, 6.392, 10.653], [0.346, 6.641, 6.043], [5.306, 4.626, 20.11], [8.547, 4.514, 20.123], [8.775, 2.842, 18.775], [3.416, 0.662, 22.739], [3.675, 3.532, 19.422], [8.665, 9.754, 22.26], [5.172, 9.891, 20.132], [6.914, 7.349, 24.274], [10.341, 1.302, 18.549], [1.512, 7.857, 19.744], [8.348, 0.219, 18.547], [6.918, 1.854, 19.002], [10.415, 5.91, 22.75], [3.411, 4.536, 24.224], [8.669, 3.245, 23.847], [9.491, 8.112, 19.294], [5.167, 8.497, 23.844], [5.209, 0.792, 18.665], [1.667, 7.026, 22.458], [5.164, 1.78, 22.453], [5.166, 7.028, 22.456], [3.413, 9.786, 24.207], [6.916, 0.529, 20.647], [8.346, 9.42, 20.149], [4.792, 5.896, 18.44], [8.703, 5.678, 15.592], [6.85, 3.184, 20.544], [10.402, 5.328, 20.532], [10.414, 7.348, 24.273], [3.416, 5.909, 22.75], [10.059, 0.598, 16.622], [1.823, 4.283, 20.09], [4.796, 2.701, 12.909], [0.853, 2.788, 19.342], [6.915, 5.912, 22.747], [7.84, 4.009, 16.961], [10.419, 2.095, 24.267], [8.317, 8.482, 16.697], [8.666, 8.5, 23.845], [0.015, 0.821, 13.101], [8.67, 4.504, 22.267], [1.67, 1.78, 22.448], [1.661, 9.751, 22.26], [4.844, 9.724, 16.346], [6.918, 9.792, 24.216], [3.392, 0.341, 20.726], [5.171, 9.752, 22.261], [10.42, 4.538, 24.224], [1.793, 9.774, 20.101], [3.416, 2.092, 24.274], [6.993, 5.74, 20.612], [1.831, 5.403, 18.464], [5.161, 4.502, 22.268], [5.165, 3.245, 23.848], [3.73, 9.019, 18.974], [6.916, 4.538, 24.218], [8.215, -0.014, 16.36], [3.591, 0.394, 17.291], [3.155, 7.055, 18.825], [6.625, 8.558, 19.945], [8.664, 7.028, 22.456], [10.417, 0.66, 22.74], [6.915, 2.098, 24.27], [1.666, 8.495, 23.845], [6.915, 0.663, 22.742], [3.418, 7.346, 24.276], [10.415, 9.79, 24.215], [8.667, 1.779, 22.454], [8.686, 5.383, 18.268], [7.264, 1.858, 16.792], [1.668, 3.244, 23.846], [1.666, 4.5, 22.265], [6.751, 7.704, 14.591], [6.82, 0.271, 14.668], [10.399, 0.213, 20.374], [0.22, 7.689, 15.619], [8.226, 0.097, 12.753], [3.45, 5.832, 20.642], [6.185, 4.123, 15.742], [2.864, 8.385, 14.75], [8.512, 7.585, 14.985], [0.95, 9.882, 14.717], [4.916, 9.132, 14.345], [9.265, 7.249, 13.207], [7.768, 2.302, 13.097], [9.412, 3.318, 15.927], [6.179, 3.75, 18.31], [0.941, 8.717, 12.879], [2.341, 0.419, 15.758], [6.353, 9.276, 12.33], [5.858, 2.26, 14.711], [2.003, 6.715, 15.201], [2.14, 7.46, 17.147], [4.202, 4.218, 17.14], [10.479, 6.87, 18.034], [9.464, 4.303, 13.461], [0.798, 5.116, 15.321]]}, "run_times": ["melt and quench of 2 cells with the learned potential PET-MAD, 64 runs (169 atoms): 2,095 to 5,695 s each on 4 vCPUs (AMD EPYC, Intel Xeon).", "r²SCAN relaxation, 127 runs (169 atoms): 546 to 6,864 s each on 16 vCPUs (AMD EPYC, Intel Xeon).", "HSE06 single point, 4 runs (169 atoms): 672 to 1,962 s each on 16 vCPUs (AMD EPYC, Intel Xeon).", "r²SCAN relaxation, with no result as it passed its time limit: 21,604 s on 16 vCPUs (Intel Xeon)."]}